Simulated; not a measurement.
{"material": "amorphous SiO₂/largely crystalline HfO₂ with an oxide layer of 50% Ca and 50% Mg, at 10.9×10¹⁴ cations/cm²", "family": "thinner and thicker dipole layers between amorphous silica and largely crystalline hafnia", "design": {"dopant": "Ca", "codopant": "Mg", "share": 50, "cations": 12}, "added_cations_1e14_per_cm2": {"Ca": 5.44, "Mg": 5.44}, "method": "Learned potentials made this structure. NEP89 quenched the two films, and PET-MAD relaxed them, and then, with every mass set to 25 u, melted the middle of the stack at 5000 K, held it at 3200 K for 4.5 ps, cooled it to 1400 K in 9 ps and then to 100 K, and relaxed it. r²SCAN at 500 eV (PAW, Γ point, dipole correction) then relaxed it for up to 12 steps, towards 0.12 eV/Å. Atoms tagged 0 stayed where the potentials put them, and those tagged 2 moved as one body. The undoped stacks' and crystalline oxides' values were calculated beforehand in the DFT code, with the same PAW files. A threshold shift is the vacuum step of a blank, which is the same stack with a layer of HfO₂, less this stack's. The blank's layer has as many cations as this one. What HSE06 adds to the blank is taken from a blank with eight. No cell was tested for whether bonds still join the silica to the hafnia.", "check_against_measurements": "At this dose the method failed its check. With La, Al and Y, mean shifts from the blank were 0.37 V off, where predicting no shift gives 0.29, though the three came out in the measured order. From the stack with no layer, which wasn't the check's zero, they were 0.20 V off. The measured values were interpolated or scaled from other doses, and the other elements and quantities are unchecked at this one. No measured shift was compared for Ca. Measured with Mg alone, in other stacks: −0.2 V (Ritzenthaler et al., ICICDT 2015) and −0.5 V (Sato et al., VLSI Symposium 2008), both at unknown doses.", "limits": "There is no silicon channel, gate metal or fixed charge, and the layer was put at the interface by hand. The potentials have no explicit long-range electrostatics. PET-MAD's energies favour large dipoles more than r²SCAN's do, so it probably exaggerates differences between layers. The slab's free faces can set its gap. The melt's height is fixed by an assumed volume for each oxide, which the added thickness mostly repeats.", "note": "This is one small glass. Its step scatters from glass to glass by 0.6 to 1.2 V, depending on the layer, so only the mean of many is a prediction. A state's shares are as the DFT code divides it among the atoms, and another division would give other shares.", "zero_of_the_shifts": "The blank only adds HfO₂ to HfO₂, which should shift nothing, yet its vacuum step lies 0.41 ± 0.05 V from that of the stack with no layer, for an unknown cause. So the zero of these shifts is unsure by about that much, and those from the blank were mostly more negative than the measured ones.", "threshold_shift_of_all_cells_V": {"mean": -1.0, "standard_error": 0.08, "cells": 127, "mean_from_the_stack_with_no_layer": -0.579}, "r2SCAN": {"vacuum_step_hafnia_less_silica_eV": 0.285, "slab_gap_eV": 3.97, "highest_filled_state_shares": {"Si": 0.0, "O": 0.96, "Hf": 0.04, "Mg": 0.0, "Ca": 0.0}, "lowest_empty_state_shares": {"Si": 0.23, "O": 0.72, "Hf": 0.01, "Mg": 0.01, "Ca": 0.03}, "threshold_shift_V": -2.198, "largest_force_left_eV_per_angstrom": 0.09, "dopants": {"Ca": {"effective_coordination_number": 4.62, "oxygen_bond_angstrom": 2.318, "share_of_its_oxygens_on_Si": 0.31, "share_of_its_oxygens_on_Hf": 0.77}, "Mg": {"effective_coordination_number": 4.64, "oxygen_bond_angstrom": 2.046, "share_of_its_oxygens_on_Si": 0.3, "share_of_its_oxygens_on_Hf": 0.78}}, "Si_O_Si_bridges": 44, "oxygens_on_one_Si": 8, "O_O_bonds": 0}, "structure_from_the_learned_potentials": {"cell_angstrom": [10.5, 10.5, 29.0], "elements": "Si O Si O O O O O O Si O O O O Si Si O Si O Si O O O O Si O Si Si O O Si O O Si Si Si O O O Si O Si O O O Si Si Si Si O O O O O O O O O O O Si Si O O Si O O Si O O O O O O O Hf Hf O O Hf O O O Hf O O Hf O Hf O O Hf O Hf O O Hf Hf O O Hf O O Hf O O O O Hf Hf Hf O O O O O Hf O Hf O O O O O O O O Hf Hf O O O Hf Hf Hf O O O O O O Hf Hf O O Mg Mg O O O O Ca Mg Ca O Ca O Mg Ca O Ca Mg O O Mg Ca O O", "tags": "000101000011010100011110011110011111011001010010000110010001110111100011112121111121212121212111112212112121222211122122222112111221221212221222111111111111111111111111", "positions_angstrom": [[9.522, 5.212, 6.308], [1.116, 10.161, 7.519], [8.882, 2.516, 6.302], [2.199, 9.317, 11.506], [2.77, 6.05, 5.476], [8.972, 4.269, 10.091], [8.828, 3.955, 5.525], [6.67, 3.954, 8.874], [2.35, 8.626, 5.594], [1.227, 9.735, 5.929], [9.927, 6.669, 14.47], [8.561, 5.611, 12.354], [7.623, 1.512, 6.035], [4.02, 8.058, 10.066], [9.323, 7.994, 6.248], [3.54, 4.466, 9.005], [2.025, 3.406, 5.214], [4.542, 7.228, 8.759], [2.175, 1.933, 7.264], [2.815, 0.301, 11.213], [6.84, 0.243, 12.482], [0.156, 1.19, 9.08], [2.176, 1.443, 12.12], [5.944, 7.46, 7.94], [6.15, 8.318, 6.56], [4.786, 0.211, 14.308], [8.587, 5.919, 13.968], [10.318, 7.907, 9.303], [2.726, 0.599, 9.597], [8.635, 5.38, 7.676], [1.447, 2.0, 5.807], [4.372, 0.211, 11.776], [8.504, 0.917, 10.456], [5.808, 7.432, 14.256], [9.53, 5.387, 11.108], [2.031, 5.091, 11.567], [1.71, 0.561, 5.086], [4.279, 3.09, 9.392], [7.317, 6.908, 14.187], [3.375, 7.465, 6.044], [9.518, 6.581, 5.466], [7.523, 1.447, 11.606], [7.717, 8.217, 6.14], [4.559, 5.693, 9.251], [3.365, 7.484, 7.67], [2.111, 4.739, 6.19], [2.5, 7.97, 10.673], [8.258, 4.146, 8.651], [6.875, 0.624, 7.201], [3.033, 4.495, 7.485], [9.944, 7.774, 7.754], [5.503, 8.507, 13.057], [0.421, 4.792, 11.779], [5.924, 9.937, 6.653], [8.842, 2.826, 7.9], [9.745, 9.321, 9.787], [4.935, 7.755, 5.589], [0.576, 4.932, 6.688], [10.242, 9.147, 5.56], [1.424, 7.817, 9.491], [9.271, 0.264, 9.22], [5.828, 2.649, 9.336], [5.98, 1.523, 8.193], [9.739, 6.744, 10.268], [5.419, 10.112, 12.931], [8.409, 2.36, 12.576], [6.303, 2.19, 10.803], [1.67, 0.915, 8.417], [10.326, 1.927, 5.93], [8.086, 10.448, 8.046], [2.313, 4.629, 10.048], [2.271, 6.728, 11.729], [3.444, 2.447, 17.718], [0.687, 6.854, 17.352], [1.366, 4.774, 23.909], [1.726, 8.808, 17.201], [8.372, 6.219, 22.379], [0.279, 1.317, 14.907], [8.43, 7.513, 17.805], [10.106, 6.937, 19.225], [1.705, 3.668, 19.465], [1.366, 0.942, 20.19], [6.615, 2.383, 21.903], [10.108, 0.26, 19.34], [1.36, 2.33, 23.846], [9.992, 4.917, 18.611], [3.115, 3.626, 23.486], [1.252, 6.183, 20.229], [6.616, 3.633, 23.49], [6.51, 2.506, 18.223], [4.87, 10.024, 23.906], [3.071, 2.178, 19.663], [10.113, 7.626, 21.888], [5.12, 4.058, 18.191], [8.358, 0.883, 20.22], [8.153, 9.303, 15.513], [7.084, 8.922, 17.112], [1.734, 1.844, 16.265], [6.62, 10.353, 22.092], [8.372, 10.031, 23.904], [6.569, 0.725, 19.089], [3.12, 5.097, 22.094], [2.771, 8.207, 15.579], [6.645, 6.943, 19.664], [10.116, 10.352, 22.082], [8.28, 10.436, 17.908], [3.114, 2.376, 21.898], [8.356, 4.557, 14.789], [4.87, 0.967, 22.384], [10.119, 8.88, 23.472], [1.367, 0.964, 22.371], [10.108, 2.38, 21.892], [0.615, 3.531, 16.54], [2.95, 2.517, 14.848], [8.446, 6.337, 20.29], [8.368, 2.338, 23.855], [4.87, 6.215, 22.382], [6.228, 5.727, 18.158], [3.121, 8.878, 23.476], [6.63, 7.631, 21.897], [3.123, 7.624, 21.893], [3.121, 10.349, 22.085], [4.864, 4.776, 23.914], [2.514, 5.283, 15.689], [4.811, 6.504, 20.333], [1.369, 7.583, 23.841], [4.765, 0.758, 20.118], [1.463, 4.931, 17.591], [9.3, 0.414, 16.024], [8.379, 7.587, 23.854], [6.618, 5.104, 22.1], [6.336, 8.837, 19.186], [8.367, 0.971, 22.377], [1.368, 6.21, 22.375], [3.989, 4.338, 14.564], [4.862, 2.333, 23.859], [0.008, 1.193, 17.643], [4.874, 7.584, 23.852], [8.369, 4.781, 23.91], [10.118, 5.098, 22.09], [5.138, 4.12, 16.18], [6.624, 8.881, 23.482], [10.115, 3.627, 23.482], [1.37, 10.024, 23.896], [2.777, 4.415, 12.785], [4.176, 9.652, 15.98], [7.37, 3.05, 14.063], [4.722, 6.248, 14.212], [0.284, 8.924, 19.025], [5.639, 8.168, 15.736], [3.378, 5.256, 18.163], [1.729, 6.843, 14.264], [0.027, 4.031, 20.327], [8.813, 3.716, 16.9], [4.398, 3.636, 20.004], [4.017, 8.886, 20.104], [0.108, 9.318, 16.111], [9.544, 7.735, 16.072], [4.147, 6.697, 16.714], [5.375, 2.988, 13.771], [5.586, 1.824, 15.996], [3.833, 1.774, 13.284], [7.918, 1.902, 15.631], [5.691, 10.467, 17.275], [3.135, 5.276, 20.072], [0.261, 2.389, 12.976], [3.375, 8.28, 18.182], [2.584, 0.098, 16.766]]}, "structure_after_r2SCAN": {"cell_angstrom": [10.5, 10.5, 29.0], "elements": "Si O Si O O O O O O Si O O O O Si Si O Si O Si O O O O Si O Si Si O O Si O O Si Si Si O O O Si O Si O O O Si Si Si Si O O O O O O O O O O O Si Si O O Si O O Si O O O O O O O Hf Hf O O Hf O O O Hf O O Hf O Hf O O Hf O Hf O O Hf Hf O O Hf O O Hf O O O O Hf Hf Hf O O O O O Hf O Hf O O O O O O O O Hf Hf O O O Hf Hf Hf O O O O O O Hf Hf O O Mg Mg O O O O Ca Mg Ca O Ca O Mg Ca O Ca Mg O O Mg Ca O O", "tags": "000101000011010100011110011110011111011001010010000110010001110111100011112121111121212121212111112212112121222211122122222112111221221212221222111111111111111111111111", "positions_angstrom": [[9.522, 5.212, 6.308], [1.116, 10.161, 7.519], [8.882, 2.516, 6.302], [2.284, 9.393, 11.552], [2.77, 6.05, 5.476], [8.964, 4.331, 10.087], [8.828, 3.955, 5.525], [6.67, 3.954, 8.874], [2.35, 8.626, 5.594], [1.227, 9.735, 5.929], [9.655, 7.094, 14.32], [8.447, 5.811, 12.26], [7.623, 1.512, 6.035], [4.043, 8.093, 10.046], [9.323, 7.994, 6.248], [3.5, 4.494, 9.011], [2.025, 3.406, 5.214], [4.542, 7.228, 8.759], [2.175, 1.933, 7.264], [2.778, 0.421, 11.215], [6.79, 0.462, 12.533], [0.145, 1.206, 9.061], [2.029, 1.547, 12.041], [5.944, 7.46, 7.94], [6.15, 8.318, 6.56], [4.602, 0.633, 14.216], [8.353, 6.279, 13.846], [10.34, 7.984, 9.293], [2.716, 0.609, 9.58], [8.635, 5.38, 7.676], [1.447, 2.0, 5.807], [4.341, 0.523, 11.671], [8.478, 0.991, 10.469], [5.566, 7.793, 14.153], [9.477, 5.488, 11.092], [1.977, 5.173, 11.491], [1.71, 0.561, 5.086], [4.24, 3.114, 9.379], [7.07, 7.269, 13.96], [3.375, 7.465, 6.044], [9.518, 6.581, 5.466], [7.5, 1.594, 11.604], [7.717, 8.217, 6.14], [4.541, 5.701, 9.262], [3.365, 7.484, 7.67], [2.111, 4.739, 6.19], [2.53, 8.064, 10.67], [8.258, 4.146, 8.651], [6.875, 0.624, 7.201], [3.033, 4.495, 7.485], [9.944, 7.774, 7.754], [5.246, 8.865, 12.969], [0.368, 4.913, 11.787], [5.924, 9.937, 6.653], [8.842, 2.826, 7.9], [9.712, 9.366, 9.794], [4.935, 7.755, 5.589], [0.576, 4.932, 6.688], [10.242, 9.147, 5.56], [1.446, 7.988, 9.482], [9.244, 0.311, 9.242], [5.792, 2.673, 9.316], [5.98, 1.523, 8.193], [9.791, 6.798, 10.227], [5.292, 10.47, 12.913], [8.341, 2.598, 12.514], [6.27, 2.275, 10.784], [1.67, 0.915, 8.417], [10.326, 1.927, 5.93], [8.086, 10.448, 8.046], [2.203, 4.726, 9.951], [2.229, 6.801, 11.678], [2.991, 2.972, 17.633], [0.368, 7.326, 17.198], [0.946, 5.376, 23.797], [1.405, 9.289, 17.089], [7.952, 6.821, 22.267], [0.036, 1.737, 14.816], [8.122, 8.0, 17.638], [9.709, 7.448, 19.057], [1.312, 4.231, 19.381], [0.957, 1.503, 20.083], [6.195, 2.986, 21.791], [9.727, 0.762, 19.231], [0.94, 2.933, 23.735], [9.617, 5.426, 18.471], [2.695, 4.229, 23.374], [0.839, 6.731, 20.113], [6.196, 4.236, 23.378], [6.14, 2.97, 18.123], [4.45, 10.627, 23.794], [2.661, 2.728, 19.581], [9.693, 8.228, 21.776], [4.785, 4.549, 18.119], [7.964, 1.409, 20.096], [7.848, 9.769, 15.382], [6.79, 9.41, 16.985], [1.48, 2.317, 16.186], [6.2, 10.955, 21.981], [7.952, 10.633, 23.792], [6.19, 1.182, 18.996], [2.7, 5.7, 21.982], [2.505, 8.676, 15.478], [6.226, 7.482, 19.588], [9.696, 10.955, 21.97], [7.979, 10.909, 17.795], [2.694, 2.978, 21.786], [8.092, 4.965, 14.717], [4.45, 1.57, 22.272], [9.7, 9.482, 23.36], [0.947, 1.567, 22.259], [9.688, 2.982, 21.78], [0.302, 3.986, 16.431], [2.727, 2.894, 14.748], [8.054, 6.911, 20.169], [7.948, 2.94, 23.743], [4.45, 6.818, 22.27], [5.841, 6.242, 18.091], [2.701, 9.481, 23.364], [6.21, 8.234, 21.785], [2.703, 8.227, 21.781], [2.702, 10.951, 21.973], [4.444, 5.379, 23.802], [2.22, 5.713, 15.476], [4.383, 7.078, 20.223], [0.949, 8.185, 23.73], [4.367, 1.303, 19.993], [1.112, 5.402, 17.475], [9.047, 0.852, 15.913], [7.959, 8.19, 23.742], [6.199, 5.706, 21.988], [6.007, 9.374, 19.082], [7.947, 1.574, 22.265], [0.949, 6.813, 22.263], [3.749, 4.736, 14.492], [4.442, 2.936, 23.748], [-0.288, 1.643, 17.525], [4.455, 8.186, 23.74], [7.949, 5.384, 23.799], [9.698, 5.7, 21.978], [4.824, 4.545, 16.116], [6.205, 9.483, 23.37], [9.695, 4.23, 23.37], [0.95, 10.627, 23.785], [2.827, 4.374, 12.544], [3.888, 10.119, 15.878], [7.216, 3.421, 13.915], [4.467, 6.626, 14.09], [-0.078, 9.436, 18.87], [5.4, 8.542, 15.619], [3.018, 5.742, 18.03], [1.428, 7.366, 14.176], [-0.381, 4.6, 20.232], [8.527, 4.128, 16.811], [4.003, 4.179, 19.905], [3.6, 9.437, 19.997], [-0.161, 9.73, 15.886], [9.226, 8.185, 15.909], [3.827, 7.162, 16.605], [5.225, 3.396, 13.714], [5.39, 2.289, 15.874], [3.66, 2.254, 13.128], [7.681, 2.331, 15.526], [5.37, 10.929, 17.142], [2.733, 5.826, 19.951], [0.169, 2.592, 12.866], [3.041, 8.744, 18.074], [2.282, 0.552, 16.664]]}, "run_times": ["melt and quench of 2 cells with the learned potential PET-MAD, 64 runs (168 atoms): 3,122 to 6,261 s each on 4 vCPUs (AMD EPYC, Intel Xeon).", "r²SCAN relaxation, 127 runs (168 atoms): 114 to 1,164 s each on 16 vCPUs (AMD EPYC, Intel Xeon).", "HSE06 single point, 4 runs (168 atoms): 612 to 856 s each on 16 vCPUs (AMD EPYC, Intel Xeon)."]}